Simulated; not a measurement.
{"property": "capture of carriers at a defect's level", "host": "diamond", "formula": "C", "space_group": "Fd-3m", "defect": "As on a site of C next to Mg on a site of C", "symbol": "As_C–Mg_C", "level": "(+1/0)", "series": ["Capture at the levels of As_C–Mg_C in diamond", "Capture at the (+1/0) level of As_C in diamond, alone and with a neighbouring defect", "Capture at the (+1/0) level of Mg_C in diamond, alone and with a neighbouring defect"], "method": "Every value is calculated by DFT, and not measured, in our plane-wave PAW DFT code. Each is under its method's name: the screened hybrid HSE06; DD-r²SCAN, which is r²SCAN with a share of 1/ε∞ = 0.173 of unscreened exact exchange; the middle-range hybrid HISS; or plain r²SCAN, whose gap is too narrow. The cell has 216 sites, on r²SCAN's lattice, with a shifted 2×2×2 k-mesh and smooth cutoffs centred on 390 eV (HSE06, DD-r²SCAN, HISS and r²SCAN). Each charge's start came from a search of many sites, shapes and spins in r²SCAN and HSE06, on an earlier build. HSE06 relaxed those starts. To find two states that a downhill path joins, one charge's structure is then given the other charge and relaxed. Each method relaxed both states at those spins, and followed each along the line through the minima, with closed shells kept unpolarised. Lower electronic states were searched for at both minima's structures, and not at the other points. The points take a looser SCF tolerance than the default, which moved a test's energy by under 0.2 meV. Where the carrier leaves its orbital on the defect, the difference of the two curves is extended as a straight line. Levels have Kumagai and Oba's correction (Phys. Rev. B 89, 195205), and count from that method's own band edges. Cross-sections follow Alkauskas, Yan and Van de Walle (Phys. Rev. B 90, 075202), on each method's anharmonic curves. All take HSE06's electron–phonon coupling with the bands within 26 meV of the edge, uncorrected for the cell's charge, and a point charge's Sommerfeld factor at HSE06's harmonic mean mass. That analysis is by our own code. There is no spin–orbit coupling, dispersion term, vibrational entropy or narrowing of the gap by vibrations.", "lab_check": {"result": "This kind missed most of the marks that were set before it was compared with measurements. Only its levels passed. The figures are HSE06's, mostly for Si, Ge and GaN, and no gate oxide or silicon nitride was checked.", "levels": "Passed in HSE06 and DD-r²SCAN, and missed in the other two. 55 of 57 were found, and missed by 0.13 eV on average (10% of the gap), and by up to 0.67. DD-r²SCAN's missed by 0.13, HISS's by 0.18 and r²SCAN's by 0.28. Differences within a host missed by 0.14 eV, which is 90% of their mean size, though those over 0.2 eV had the right sign in 93% of pairs. The only three in oxides (Ga₂O₃ and ZnO) were all about 0.4 eV too shallow (34 to 71% of their depth). HSE06's gaps of GaN and AlN are 8% too narrow, and the other hybrids' 5 to 16% too wide. Oxides' gaps may be further off.", "relaxation_energies": "Missed. 20 were too large by 0.17 eV on average (53% of the measured mean), as an offset and not a factor, and the other hybrids' were larger still. In GaN about 0.07 eV of that comes from how the measured ones are defined. Changes within a host were good to 28%, and those over 0.1 eV had the right sign in 96% of pairs. Ten phonon energies were 37% too low, largely as they leave out the ions beyond the cell.", "light": "Missed. All 16 energies were too low, by 0.45 eV on average (17%; DD-r²SCAN's missed by 12% and HISS's by 11%) and by up to 1.3 in ZnO, though changes over 0.2 eV within a host all had the right sign. Ten widths in GaN were within 11% on average, but their order was unreliable.", "cross_sections": "Missed badly. 30 of 44 got a value. The 16 that release under three times their relaxation energy were off by a median factor of 10, and by up to 10⁵. The other 14 were off by a median factor of about 6,000, and by up to 10¹⁰ or more, nearly all too low, as were all 7 at attractive centres.", "barriers": "Missed. The cross-sections' own had a value for only 11, which missed by 0.02 eV on average, or as much as their size. Of the 16 classical barriers on the curves, 8 were under 0.1 eV, and the rest were 0.12 to 2.3 eV. So a high barrier or a small cross-section here doesn't show that the real capture is slow."}, "known_error": "A random sample, of 69 levels of 25 defects, was repeated in HSE06 in a cell about twice as large, at one k-point. In gaps over 2 eV the levels moved by 0.3% of the gap on average, the relaxation energies by 1.5% of their mean and the barriers by 5% of theirs. In narrower gaps those were 1.3%, 7% and 27%, the last mostly in a few cases. Cross-sections typically moved under twofold, but at worst by over 10⁵ (in Ge). By the later, fuller set of those repeats, about one in nine distances between the minima, and one in seven Huang–Rhys factors, moved by 10% or more. Searching 26 crossings in all coordinates changed their barriers by about 20% of their mean, and lowered 5 by over 0.1 eV. In a small cell, VASP's HSE06 repeated 172 sums of the two relaxation energies to 0.3% of their mean in the wider gaps, and to 0.5% in the narrower. In one more it ended in another electronic state, and was 55% higher. A barrier that rests on an extended curve is rough. Searching 61 defects again, with three times the random moves, found a lower state at 7 of their 183 stable charges (4%).", "definitions": "Q is the mass-weighted distance along the straight line from the higher charge's minimum (x = 0) to the lower's (x = 1). A charge's relaxation energy is its energy at the other's structure above its own minimum. Its phonon energy is from the cell's curvature along Q about that minimum, and its Huang–Rhys factor counts the phonons in its relaxation. A barrier on the curves is the least classical energy at which the two states meet, with the carrier at its band's edge. Tunnelling or a crossing off the line can make a real activation energy far lower, and a repulsive centre's field adds to it. Marcus's is (released − λ)²/4λ, for the mean relaxation energy λ, where the two are within twofold. A capture is inverted if it releases more than the final charge's relaxation energy. Light's energies are vertical ones, between the level and that band's edge. They're given where they lie in the gap and both charges keep the carrier on the defect, and don't show that it glows. A width is at half height, for a Gaussian. It takes one vibration along the line for all those in the cell, and so is narrower than they would give wherever soft and stiff ones both take part. A cross-section is for direct capture by many phonons alone, into one final structure, and is the coefficient over √(3kT/m), with the density-of-states mass. It leaves out capture through excited or hydrogen-like states, other vibrations, Auger capture and light, so a real one can be far larger. The carrier is taken to be in its band, though many oxides trap holes by themselves. A host's atom between the sites, with an empty site beside it, has sometimes just swung aside by about 1 Å, with its bonds whole. A small v is a vacancy.", "notes_with_values_in_HSE06_unless_they_name_another_method": ["Some of these results are doubtful; see the notes after them."], "band_gap_eV": {"HSE06": 5.29, "DD-r²SCAN": 5.59, "HISS": 6.02, "r²SCAN": 4.36}, "level_above_valence_band_eV": {"HSE06": 2.39, "DD-r²SCAN": 2.47, "HISS": 2.68, "r²SCAN": 1.89}, "distance_between_the_minima_u½Å": {"HSE06": 1.33, "DD-r²SCAN": 1.32, "HISS": 1.44, "r²SCAN": 1.22}, "longest_move_of_an_atom_Å": {"HSE06": 0.12, "DD-r²SCAN": 0.12, "HISS": 0.13, "r²SCAN": 0.11}, "states": [{"charge": 1, "net_spin_μB": 0, "structure_in_HSE06": "One As lies 0.42 Å from a 4-fold site of C, with 6 C at 1.86 to 2.31 Å and 1 Mg at 2.21 Å. One Mg lies between the sites, with 9 C at 1.84 to 2.11 Å and 1 As at 2.21 Å. A 4-fold site of C is empty, 1.12 Å from the As and 1.09 Å from the Mg. Those two atoms are 2.21 Å apart.", "relaxation_energy_eV": {"HSE06": 0.44, "DD-r²SCAN": 0.44, "HISS": 0.51, "r²SCAN": 0.38}, "phonon_energy_meV": {"HSE06": 48, "DD-r²SCAN": 48, "HISS": 48, "r²SCAN": 48}, "Huang_Rhys_factor": {"HSE06": 9.1, "DD-r²SCAN": 9.1, "HISS": 11.0, "r²SCAN": 7.9}}, {"charge": 0, "net_spin_μB": 1, "structure_in_HSE06": "One As lies 0.31 Å from a 4-fold site of C, with 3 C at 1.83 Å and 1 Mg at 2.20 Å. One Mg lies 0.97 Å from a 4-fold site of C, with 9 C at 1.82 to 2.19 Å and 1 As at 2.20 Å. Those two atoms are 2.20 Å apart.", "relaxation_energy_eV": {"HSE06": 0.48, "DD-r²SCAN": 0.49, "HISS": 0.57, "r²SCAN": 0.42}, "phonon_energy_meV": {"HSE06": 47, "DD-r²SCAN": 48, "HISS": 47, "r²SCAN": 49}, "Huang_Rhys_factor": {"HSE06": 10.0, "DD-r²SCAN": 10.0, "HISS": 12.0, "r²SCAN": 8.7}}], "electron_capture": {"reaction": "As_C–Mg_C(+1) + e⁻ → As_C–Mg_C(0)", "centre": "attractive", "energy_released_eV": {"HSE06": 2.9, "DD-r²SCAN": 3.12, "HISS": 3.34, "r²SCAN": 2.47}, "barrier_rests_on_an_extended_curve_in": "HSE06, DD-r²SCAN, HISS and r²SCAN", "barrier_on_the_curves_eV": {"HSE06": "over 2.5", "DD-r²SCAN": "over 2.5", "HISS": "over 2.5", "r²SCAN": "over 2.5"}, "Marcus's_barrier_eV": {"HSE06": "over 2.5", "DD-r²SCAN": "over 2.5", "HISS": "over 2.5", "r²SCAN": "over 2.5"}, "emitted_light_eV": {"HSE06": 2.42, "DD-r²SCAN": 2.63, "HISS": 2.77, "r²SCAN": 2.05}, "its_width_at_0_K_eV": {"HSE06": 0.36, "DD-r²SCAN": 0.37, "HISS": 0.4, "r²SCAN": 0.34}, "absorbed_light_that_frees_the_carrier_eV": {"HSE06": 3.34, "DD-r²SCAN": 3.56, "HISS": 3.85, "r²SCAN": 2.85}, "doubts_on_the_cross_section": "In HSE06 the capture releases over three times its relaxation energy, where one vibration gives far too little, and other routes usually take over. An attractive centre often captures much faster through its hydrogen-like states.", "direct_multiphonon_cross_section_at_300_K_cm²": {"HSE06": "under 1e-24", "DD-r²SCAN": "under 1e-24", "HISS": "under 1e-24", "r²SCAN": "under 1e-24"}, "in_HSE06": {"coupling_eV_per_u½Å": 0.022, "coupling_taken_at": "As_C–Mg_C(0)", "Sommerfeld_factor_at_300_K": 17.0}}, "hole_capture": {"reaction": "As_C–Mg_C(0) + h⁺ → As_C–Mg_C(+1)", "centre": "neutral", "energy_released_eV": {"HSE06": 2.39, "DD-r²SCAN": 2.47, "HISS": 2.68, "r²SCAN": 1.89}, "barrier_on_the_curves_eV": {"HSE06": "over 2.5", "DD-r²SCAN": "over 2.5", "HISS": "over 2.5", "r²SCAN": "not found, as too few points count"}, "Marcus's_barrier_eV": {"HSE06": 2.02, "DD-r²SCAN": 2.15, "HISS": 2.12, "r²SCAN": 1.37}, "emitted_light_eV": {"HSE06": 1.95, "DD-r²SCAN": 2.03, "HISS": 2.17, "r²SCAN": 1.51}, "its_width_at_0_K_eV": {"HSE06": 0.31, "DD-r²SCAN": 0.31, "HISS": 0.33, "r²SCAN": 0.29}, "absorbed_light_that_frees_the_carrier_eV": {"HSE06": 2.88, "DD-r²SCAN": 2.96, "HISS": 3.25, "r²SCAN": 2.31}, "doubts_on_the_cross_section": "In HSE06 the capture releases over three times its relaxation energy, where one vibration gives far too little, and other routes usually take over.", "direct_multiphonon_cross_section_at_300_K_cm²": {"HSE06": "under 1e-24", "DD-r²SCAN": "under 1e-24", "HISS": "under 1e-24"}, "in_HSE06": {"coupling_eV_per_u½Å": 0.025, "coupling_taken_at": "As_C–Mg_C(+1)", "Sommerfeld_factor_at_300_K": 1.0}}, "agreement_between_methods": {"the_level_lies": {"in the gap's lower half": "HSE06, DD-r²SCAN, HISS and r²SCAN"}, "the_lower_barrier_on_the_curves_is": {"neither, within 0.05 eV or both too high": "HSE06, DD-r²SCAN and HISS"}, "the_electron's_capture_is": {"inverted": "HSE06, DD-r²SCAN, HISS and r²SCAN"}, "the_hole's_capture_is": {"inverted": "HSE06, DD-r²SCAN, HISS and r²SCAN"}, "range_of_λ_among_the_hybrids_as_percent_of_its_mean": 16}, "atoms_in_HSE06": {"orbital_that_takes_the_carrier": "By Löwdin's projections at x = 0.5 and one k-point, which can make like atoms differ, it has 33% on As1 (mostly p), 12% on C1 (mostly p), 12% on C3 (mostly p) and 12% on C2 (mostly p), and 3% on the half of the atoms that is furthest from the defect.", "bonds_and_near_distances_that_change_most_Å_from_+1_to_0": ["C1–As1 2.310 → 2.479", "C2–As1 2.310 → 2.479", "C3–As1 2.310 → 2.479", "C4–C3 1.652 → 1.575", "C6–C1 1.652 → 1.575", "C5–C2 1.651 → 1.575"], "columns": "atom | place at x = 0, in Å from the defect's middle | move to x = 1, in Å | moments at x = 0 and 1, in μB", "nearest_atoms": ["As1 | -0.64 0.64 -0.64 | -0.06 0.06 -0.06 | 0.00 0.23", "Mg1 | 0.64 -0.64 0.64 | -0.07 0.07 -0.07 | 0.00 0.05", "C1 | 0.95 -0.95 -1.15 | 0.07 -0.07 0.01 | 0.00 0.11", "C2 | -1.15 -0.95 0.95 | 0.01 -0.07 0.07 | 0.00 0.11", "C3 | 0.95 1.15 0.95 | 0.07 -0.01 0.07 | 0.00 0.11", "C4 | 1.84 0.08 1.84 | 0.00 0.00 0.00 | 0.00 0.02", "C5 | -0.08 -1.84 1.84 | 0.00 0.00 0.00 | 0.00 0.02", "C6 | 1.84 -1.84 -0.08 | 0.00 0.00 0.00 | 0.00 0.02", "C7 | -1.83 -0.15 -1.83 | -0.02 0.01 -0.02 | 0.00 0.02", "C8 | -1.83 1.83 0.15 | -0.02 0.02 -0.01 | 0.00 0.02", "C9 | 0.15 1.83 -1.83 | -0.01 0.02 -0.02 | 0.00 0.02"]}, "curves_in_HSE06": {"columns": "x | Q in u½Å | the cell's energy in eV above its own minimum, of As_C–Mg_C(+1) | of As_C–Mg_C(0). Brackets mark a point that the curve leaves out, as one charge's electrons are changing their state there or before it, and a dash one that wasn't obtained.", "points": ["-2.06 | -2.73 | 2.625 | (4.597)", "-1.56 | -2.07 | 1.423 | (3.292)", "-1.06 | -1.41 | 0.623 | 2.133", "-0.55 | -0.72 | 0.155 | 1.181", "0.00 | 0.00 | 0.000 | 0.485", "0.25 | 0.33 | 0.029 | 0.270", "0.50 | 0.66 | 0.115 | 0.119", "0.75 | 1.00 | 0.253 | 0.029", "1.00 | 1.33 | 0.440 | 0.000", "1.54 | 2.05 | 1.000 | 0.138", "2.13 | 2.83 | 1.845 | 0.602", "2.73 | 3.62 | 2.946 | 1.411", "3.32 | 4.41 | 4.362 | 2.589"]}, "repeats": {"HSE06_in_96_sites_at_one_k_point": {"level_above_valence_band_eV": 2.34, "distance_u½Å": 1.28, "relaxation_energies_eV": [0.44, 0.47], "barriers_eV": {"electron": "over 2.5", "hole": "over 2.5"}, "sum_of_that_cell's_own_two_relaxation_energies_at_those_structures_eV": {"HSE06 in our DFT code": 0.905, "HSE06 in VASP 6.6.1, at 600 eV": 0.9, "the RPA on HSE06's orbitals, in our DFT code, for which one k-point is rough, above all in a narrow gap": 0.904}}, "HSE06_in_512_sites_at_one_k_point": {"level_above_valence_band_eV": 2.38, "distance_u½Å": 1.33, "relaxation_energies_eV": [0.44, 0.48], "barriers_eV": {"electron": "over 2.5", "hole": "over 2.5"}, "cross_sections_at_300_K_cm²": {"electron": "under 1e-24", "hole": "under 1e-24"}}}, "host_crystal": {"primitive_cell_Å": ["0.0000 1.7799 -1.7799", "-1.7799 -1.7799 0.0000", "0.0000 1.7799 1.7799"], "supercell_matrix": [[-3, 0, 3], [-3, 0, -3], [-3, -6, -3]], "nearest_image_Å": 10.7, "means_over_directions_in_r²SCAN": {"optical_permittivity": 5.78, "static_permittivity": 5.78}, "masses_of_one_band_and_valley_in_HSE06": {"electron": {"density_of_states": 0.48, "harmonic_mean": 0.37}, "hole": {"density_of_states": 0.61, "harmonic_mean": 0.33}}}, "notes_on_the_results": {"notes_with_values_in_HSE06_unless_they_name_another_method": ["In As_C–Mg_C(+1), Mg has left its site."]}, "run_times": ["HSE06 relaxation and search for lower electronic states in our DFT code, 3 runs (216 atoms): 21 to 43 s each on one H100.", "HSE06 in our DFT code: both charges' relaxations, the points of both curves, and the searches for lower electronic states, 3 runs (96 to 512 atoms): 66 to 425 s each on one H100.", "HSE06 relaxation of the perfect supercell, and band edges in the primitive cell, in our DFT code (216 atoms): 9 s on one H200.", "HSE06 electron–phonon couplings with the band edges in our DFT code, 2 runs (216 to 512 atoms): 122 to 384 s each on one H100.", "DD-r²SCAN in our DFT code: both charges' relaxations, the points of both curves, and the searches for lower electronic states (216 atoms): 233 s on one H100.", "DD-r²SCAN relaxation of the perfect supercell, and band edges in the primitive cell, in our DFT code (216 atoms): 15 s on one H200.", "HISS in our DFT code: both charges' relaxations, the points of both curves, and the searches for lower electronic states (216 atoms): 258 s on one H100.", "HISS relaxation of the perfect supercell, and band edges in the primitive cell, in our DFT code (216 atoms): 27 s on one H200.", "r²SCAN in our DFT code: both charges' relaxations, the points of both curves, and the searches for lower electronic states (216 atoms): 1,560 s on 32 vCPUs (AMD EPYC 9755).", "r²SCAN relaxation of the perfect supercell, and band edges in the primitive cell, in our DFT code (216 atoms): 27 s on 32 vCPUs (Intel Xeon).", "HSE06 relaxation of the perfect supercell, and band edges in the primitive cell, in our DFT code, 2 runs (96 to 512 atoms): 13 to 14 s each on one H100.", "two points in the RPA on HSE06's orbitals in our DFT code, in the small cell, 2 runs (96 atoms): 48 to 71 s each on one H100."]}